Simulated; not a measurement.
{"formula": "MgHgZn2Se4", "space_group": "I-42m", "property": "Seebeck coefficient against doping and temperature", "of": {"carriers": "holes"}, "method": {"name": "Boltzmann equation at a constant relaxation time, on HSE06's bands with spin–orbit coupling, as our own script fitted them to its levels and r²SCAN's", "program": "The DFT code and BoltzTraP2 26.3.1"}, "notes": ["BoltzTraP2 interpolated the bands from 93 k-points that symmetry leaves distinct, and misses further points near the edges by about 1 meV.", "Each mass is that of one parabolic band with as many holes and the same conductivity or Seebeck coefficient.", "The values without an axis are for grains of all orientations side by side.", "While one sign of carrier conducts, the coefficient depends on how the relaxation time changes with energy, and not on its length. The second set of values has scattering in proportion to the density of states, which in doped crystals missed measurements by more, nearly always falling short, and sometimes had the wrong sign.", "Doping only moves the Fermi level in the static crystal's bands, which is crude at 10²¹ per cm³. Phonon drag and polarons are left out, and whether the crystal can be so doped or so heated isn't calculated.", "The remaining notes are on the crystal's structure and ground state.", "The gap in r²SCAN+rVV10 is typically 20 to 30% too narrow, by our tests.", "With spin–orbit coupling a gap in r²SCAN+rVV10 is usually too narrow, so it needn't be nearer the real one than the gap without."], "caution": "Some of these results are doubtful; see the notes after them.", "structure": {"cell": {"a": 5.789, "c": 11.845}, "sites": [["Mg", "2a", 0, 0, 0], ["Hg", "2b", 0, 0, 0.5], ["Zn", "4d", 0, 0.5, 0.25], ["Se", "8i", 0.2421, 0.2421, 0.1352]], "relaxed_in": "r²SCAN+rVV10", "starting_structure": "a calculated one from the Alexandria database"}, "values": {"net_doping_per_cm3": [1e+18, 1e+19, 1e+20, 1e+21], "seebeck_coefficient_microvolt_per_K": {"300 K": [485, 298, 148, 51], "600 K": [619, 422, 238, 99], "900 K": [690, 492, 300, 138]}, "seebeck_coefficient_with_scattering_by_density_of_states_microvolt_per_K": {"300 K": [356, 176, 78, 20], "600 K": [506, 312, 149, 44], "900 K": [587, 390, 207, 69]}, "seebeck_coefficient_by_axis_microvolt_per_K": {"a": {"300 K": [477, 292, 146, 51], "600 K": [617, 420, 237, 99], "900 K": [689, 492, 300, 138]}, "c": {"300 K": [505, 314, 152, 49], "600 K": [624, 427, 239, 97], "900 K": [691, 493, 300, 138]}}, "conductivity_over_relaxation_time_1e18_per_ohm_m_s": {"300 K": [0.037, 0.36, 3.3, 28], "600 K": [0.032, 0.32, 3.1, 28], "900 K": [0.03, 0.3, 2.9, 27]}, "conductivity_over_relaxation_time_by_axis_1e18_per_ohm_m_s": {"a": {"300 K": [0.04, 0.38, 3.4, 29], "600 K": [0.033, 0.33, 3.2, 29], "900 K": [0.031, 0.31, 3.0, 28]}, "c": {"300 K": [0.031, 0.31, 3.0, 26], "600 K": [0.029, 0.29, 2.9, 26], "900 K": [0.027, 0.27, 2.7, 25]}}, "fermi_level_below_the_valence_band_top_eV": {"300 K": [-0.07, -0.01, 0.08, 0.27], "600 K": [-0.22, -0.1, 0.04, 0.25], "900 K": [-0.39, -0.21, -0.03, 0.23]}, "conductivity_mass_in_electron_masses": {"300 K": [0.76, 0.79, 0.87, 1.0], "600 K": [0.88, 0.88, 0.91, 1.0], "900 K": [0.95, 0.95, 0.97, 1.1]}, "seebeck_mass_in_electron_masses": {"300 K": [0.93, 1.0, 1.3, 1.7], "600 K": [1.3, 1.3, 1.4, 1.8], "900 K": [1.5, 1.5, 1.6, 1.8]}, "highest_power_factor_over_relaxation_time_1e10_W_per_m_K2_s": {"300 K": 7.6, "600 K": 27, "900 K": 50}, "doping_at_that_power_factor_per_cm3": {"300 K": 2e+20, "600 K": 1e+21, "900 K": 1e+21}, "seebeck_coefficient_at_that_power_factor_microvolt_per_K": {"300 K": 104, "600 K": 99, "900 K": 138}, "with_a_coefficient_of_at_least_100_microvolt_per_K": {"highest_power_factor_over_relaxation_time_1e10_W_per_m_K2_s": {"600 K": 27}, "doping_at_that_power_factor_per_cm3": {"600 K": 1e+21}, "seebeck_coefficient_at_that_power_factor_microvolt_per_K": {"600 K": 100}}, "gap_of_these_bands_eV": 1.87}, "ground_state": {"method": "r²SCAN+rVV10", "program": "dft", "energy_above_hull_meV_per_atom": 29, "magnetic_order": "none"}, "notes_on_the_results": {"notes": ["The bands are r²SCAN's, corrected by a fit to HSE06's own levels at 39 k-points. Near the edges the fit misses a point that is left out of it by about 1 meV, on average.", "The bands have a gap of 1.87 eV, against a gap of 1.38 eV in r²SCAN with spin–orbit coupling.", "Within 0.3 eV of their top, the valence bands have maxima at Γ (one valley) and at Γ (one valley, 0.06 eV lower).", "The highest power factor is sought among the dopings of 10¹⁷ to 10²¹ per cm³ that give the coefficient the carriers' own sign, and leave the Fermi level within 0.5 eV of the gap. At 600 and 900 K it is still rising at one of those limits. At 600 K its coefficient is under 100 μV/K in size, so the carriers' own conduction of heat would leave a poor thermoelectric."], "on_the_method": {"known_error": "In our only tests with gaps over 1 eV in r²SCAN, on three oxides and TiCoSb, whose gaps reach 2.2 eV, it fell short of all 14 measured coefficients, typically by a third."}}, "run_times": {"this_property": ["r²SCAN single point, 2 runs (8 atoms): 5 s (75 k-points) and 17 s (200 k-points) on 4 vCPUs (AMD EPYC).", "r²SCAN single point with band energies, 2 runs (8 atoms, 75 k-points): 11 s (bands at 3 k-points) and 13 s (bands at 49 k-points) on 4 vCPUs (AMD EPYC).", "r²SCAN+SOC single point with band energies, 3 runs (8 atoms, 75 k-points): from 16 s (bands at 27 k-points) to 30 s (bands at 62 k-points) on 16 vCPUs (AMD EPYC), summing to 65 s.", "r²SCAN+SOC single point with band energies, 2 runs (8 atoms, 75 k-points): 31 s (bands at 5 k-points) and 33 s (bands at 12 k-points) on 4 vCPUs (AMD EPYC).", "Gaussian-process model of a hybrid's correction to the bands, 3 runs: 1 s each on 4 vCPUs (Intel Xeon), summing to 3 s.", "HSE06+SOC single point with band energies, 2 runs (8 atoms, 16 k-points, light settings): 3.2 min (bands at 15 k-points) and 4.3 min (bands at 19 k-points) on 16 vCPUs (AMD EPYC).", "BoltzTraP2, band interpolation and Boltzmann transport (8 atoms, 10 bands, 93 irreducible k-points): 7 s on 4 vCPUs (Intel Xeon).", "BoltzTraP2, band interpolation and search for valleys (8 atoms, 10 bands, 93 irreducible k-points): 7 s on 4 vCPUs (Intel Xeon).", "Together these used 2.4 vCPU-hours."]}}